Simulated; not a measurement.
{"formula": "Ag2Te2S5", "space_group": "Ima2", "property": "band gap", "method": {"name": "HSE06, without phonons or spin–orbit coupling, but for the values that name the coupling", "program": "dft", "known_error": "In our tests on 80 compounds of Cu or Ag, HSE06 missed the measured gap by 0.35 eV on average, and was usually too narrow."}, "notes": ["HSE06's band edges were sought on its k-mesh, at points where the ground state's bands lie at or near their edges, and where its own levels pointed to a narrower gap. So a place that symmetry doesn't fix is usually taken from those bands, and is only rough.", "The change that spin–orbit coupling makes to the gap is from HSE06 made self-consistent with it.", "Coordinates of k are in the reciprocal axes of the conventional cell."], "values": {"band_gap_eV": 1.04, "gap_type": "indirect", "valence_top_at": "near k = (0, 0.33, 0)", "conduction_bottom_at": "Γ", "least_direct_gap_eV": 1.21, "least_direct_gap_at": "Γ", "band_gap_with_spin_orbit_eV": 1.01, "least_direct_gap_with_spin_orbit_eV": 1.18}, "structure": {"cell": {"a": 16.761, "b": 6.678, "c": 7.923}, "sites": [["Ag", "8c", 0.1334, 0.0619, 0], ["Te", "4a", 0, 0, 0.4914], ["Te", "4b", 0.25, 0.5546, 0.959], ["S", "4b", 0.25, 0.2397, 0.62], ["S", "8c", 0.0565, 0.2237, 0.3007], ["S", "8c", 0.1406, 0.7147, 0.1009]], "relaxed_in": "r²SCAN+rVV10", "starting_structure": "a calculated one from the Alexandria database"}, "ground_state": {"method": "r²SCAN+rVV10", "program": "dft", "energy_above_hull_meV_per_atom": 60, "band_gap_eV": 0.54, "band_gap_with_spin_orbit_eV": 0.51, "magnetic_order": "none"}, "run_times": {"this_property": ["HSE06 single point with band energies, 2 runs (18 atoms): 16 s (9 k-points, bands at 1 k-point) and 52 s (32 k-points, bands at 6 k-points) on 16 vCPUs (AMD EPYC).", "HSE06 single point (18 atoms, 32 k-points): 32 s on 16 vCPUs (AMD EPYC).", "HSE06+SOC single point with band energies (18 atoms, 9 k-points, bands at 1 k-point): 53 s on 32 vCPUs (AMD EPYC).", "Together these used 55 vCPU-minutes."]}}